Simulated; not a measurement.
{"formula": "Na4H3Cl", "space_group": "R-3m", "property": "effective masses", "method": {"name": "r²SCAN without spin–orbit coupling or phonons, as the bare bands' conductivity masses, averaged over each edge's carriers at 300 K", "program": "The DFT code and BoltzTraP2 26.3.1", "known_error": "We have no test on bands as narrow as its holes', whose masses depend strongly on the functional, and whose real carriers often hop as small polarons, while in our tests the electrons' masses of 12 semiconductors were 8% off HSE06's."}, "notes": ["A carrier's mass is the harmonic mean over directions.", "The distance to the next band is the least at one k-point, among the states within 0.1 eV of the edge.", "Coordinates of k are in the reciprocal axes of the conventional cell.", "The remaining notes are on the crystal's structure and ground state.", "The gap in r²SCAN is typically 20 to 30% too narrow, by our tests."], "structure": {"cell": {"a": 3.584, "c": 35.021}, "sites": [["Na", "6c", 0, 0, 0.1168], ["Na", "6c", 0, 0, 0.3721], ["H", "3a", 0, 0, 0], ["H", "6c", 0, 0, 0.2557], ["Cl", "3b", 0, 0, 0.5]], "relaxed_in": "r²SCAN", "starting_structure": "a calculated one from the Alexandria database"}, "values": {"electron_mass_mₑ": 0.56, "electron_masses_by_direction_mₑ": {"in the ab plane": 0.47, "along c": 0.93}, "electron_density_of_states_mass_mₑ": 1.4, "effective_density_of_conduction_states_at_300_K_per_cm3": 4.1e+19, "conduction_bottom_at": "zone-boundary point k = (0.5, 0, 0.5)", "distance_to_the_next_conduction_band_eV": 0.62, "hole_mass_mₑ": 3.6, "hole_masses_by_direction_mₑ": {"in the ab plane": 2.6, "along c": 19}, "hole_density_of_states_mass_mₑ": 14, "effective_density_of_valence_states_at_300_K_per_cm3": 1.3e+21, "valence_top_at": "near k = (0.24, 0.28, 0.74)", "distance_to_the_next_valence_band_eV": 0.07}, "ground_state": {"method": "r²SCAN", "program": "dft", "energy_above_hull_meV_per_atom": 33, "magnetic_order": "none"}, "run_times": {"this_property": ["r²SCAN single point with band energies, 2 runs (8 atoms, 100 k-points): 2 s (bands at 1 k-point) and 6 s (bands at 49 k-points) on 4 vCPUs.", "r²SCAN single point with band energies, 5 runs (8 atoms, 100 k-points): from 4 s (bands at 257 k-points) to 10 s (bands at 320 k-points) on 16 vCPUs (Intel Xeon), summing to 34 s.", "BoltzTraP2, band interpolation and Boltzmann transport (8 atoms, 4 bands, 805 irreducible k-points): 36 s on 4 vCPUs (AMD EPYC).", "Together these used 12 vCPU-minutes."]}}